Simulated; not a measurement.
{"formula": "Ca2CrNi3P4", "space_group": "P-4m2", "property": "magnetic ordering temperature, exchange couplings and magnons", "method": {"name": "r²SCAN linear response, with a classical Monte Carlo", "program": "The DFT code and UppASD 6.0.2"}, "notes": ["The spins are turned slightly, with all the electrons free to relax, and the energy is mapped on E = −Σ J e·e over pairs of unit vectors, so a positive J favours parallel spins.", "The Curie–Weiss temperature is much rougher than an ordering temperature, and can have the wrong sign where couplings compete.", "A coupling's neighbours are the number of such pairs that an atom of its first site has, on average.", "An element's sites are numbered as they come in the structure.", "The remaining notes are on the crystal's structure and ground state.", "r²SCAN puts the magnetic metals Cr, Fe and Co too low in energy beside many of their compounds, so one that has been made can seem unstable, most of all where that element is among its competing phases.", "r²SCAN can give a metal moments that are too large, or that the real one lacks, and can choose the wrong order."], "caution": "Some of these results are doubtful; see the notes after them.", "values": {"curie_temperature_K": 336, "mean_field_temperature_K": 650, "curie_weiss_temperature_K": 650, "model_keeps_the_order": true, "magnon_bandwidth_meV": 393, "spin_wave_stiffness_meV_Å2": 392, "exchange_stiffness_pJ_per_m": 2.8, "mean_spins_with_what_they_induce_μB": {"Cr": 2.65}, "chief_couplings": [{"pair": "Cr–Cr", "distance_Å": 3.96, "neighbours": 4, "J_meV": 59.2}, {"pair": "Cr–Cr", "distance_Å": 5.6, "neighbours": 4, "J_meV": -20.1}, {"pair": "Cr–Cr", "distance_Å": 7.92, "neighbours": 4, "J_meV": -3.8}, {"pair": "Cr–Cr", "distance_Å": 9.49, "neighbours": 2, "J_meV": 2.8}]}, "structure": {"cell": {"a": 3.958, "c": 9.491}, "sites": [["Ca", "2g", 0, 0.5, 0.2627], ["Cr", "1a", 0, 0, 0], ["Ni", "1b", 0.5, 0.5, 0], ["Ni", "2g", 0, 0.5, 0.6137], ["P", "1c", 0.5, 0.5, 0.5], ["P", "1d", 0, 0, 0.5], ["P", "2g", 0, 0.5, 0.8582]], "relaxed_in": "r²SCAN", "starting_structure": "a calculated one from the Alexandria database"}, "ground_state": {"method": "r²SCAN", "program": "dft", "energy_above_hull_meV_per_atom": 47, "magnetic_order": "ferrimagnetic"}, "notes_on_the_results": {"notes": ["In this calculation it is a metal. The moment on Ni1 (0.37 μB) counts as induced, and not as a spin. Induced moments are by Hirshfeld's partitioning.", "All of one atom's couplings add up to: Cr +168 meV. The model fades them out between 12 and 24 Å, and each sum is of the faded ones, though the chief couplings are given whole.", "In the model this order is stable against every small turn, so no spiral, canting or other order lies lower.", "Couplings that oppose this order cancel 37% of those that favour it. The Monte Carlo's figure is sensitive to errors in that share.", "The magnons are from linear spin-wave theory without anisotropy. The higher magnons would be broadened by the electrons' spin flips.", "The response is on a k-mesh of 1,014 points, with a smearing of 0.1 eV.", "A metal's distant couplings converge slowly. In our test on 142 metals of up to 16 atoms, by the force theorem, a k-mesh 1.5 times as fine, with the couplings faded out by 36 Å, changed the mean-field temperature by a median 1%. It changed those stiffnesses and magnon speeds that we would give as values by a median 3%, and one in ten by over 14%, and it reversed the order's stability against small turns in 9 of the metals."]}, "run_times": {"this_property": ["r²SCAN single point (10 atoms, 100 k-points, spin-polarised, light settings): 15 s on 4 vCPUs (AMD EPYC).", "r²SCAN single point with exchange couplings (10 atoms, 1,014 k-points, spin-polarised): 14 min on 8 vCPUs (Intel Xeon).", "UppASD, classical Heisenberg Monte Carlo temperature scan with the model's ground state and spin waves (1 spin and 198 couplings per cell, supercells of some thousands of spins): 2.9 min on 2 vCPUs (AMD EPYC).", "Together these used 1.9 vCPU-hours."]}}